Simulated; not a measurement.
{"formula": "CaMgTe2", "space_group": "R-3m", "property": "lattice thermal conductivity", "of": {"temperature_K": 300}, "method": {"name": "the phonons' Boltzmann equation with three-phonon, four-phonon and isotope scattering, and wave-like tunnelling between branches, on forces from r²SCAN+rVV10", "program": "The DFT code, phono3py 4.13 and FourPhonon 1.3, with our own scripts for the force constants", "known_error": "In our test of r²SCAN near 300 K on 44 crystals that are bonded in three dimensions, it lay typically 13% above single crystals' measured values and 50% above polycrystals', and one in ten was off by a factor of 2."}, "notes": ["Ca and Mg are ordered here on sites with like surroundings, over which a real sample may mix them at random. The conductivity is the ordered model's. Scattering by disorder is left out, so the disordered alloy's may be several times lower, above all where it mixes unlike masses.", "The conductivity is a mean over directions, for the perfect lattice as it is at 0 K, whether or not that survives to this temperature.", "The force constants were fitted to the forces in 108 randomly displaced supercells, with Born charges found by perturbation theory with r²SCAN.", "The strongest bonds set the cubic forces' share, which says little of a loosely held atom.", "The carriers' medians are weighted by the heat that each mode carries, and that of the free path needn't be the product of the other two. These medians follow whichever modes still carry the heat, so more scattering can raise them.", "Branches are counted from the lowest at each wavevector.", "The phonons' mesh has 3,249 wavevectors, and a listed mode's share of the heat is that of all its equivalent wavevectors together. The modes nearest Γ also stand for the longer waves that the mesh misses, so their shares, and those of the lowest frequencies, depend on the mesh.", "Tunnelling between branches is in the conductivity, and is left out of the shares of the heat and of the medians.", "Wavevectors q are in the reciprocal axes of the conventional cell.", "The values leave out spin–orbit coupling.", "The remaining notes are on the crystal's structure and ground state.", "The gap in r²SCAN+rVV10 is typically 20 to 30% too narrow, by our tests.", "With spin–orbit coupling a gap in r²SCAN+rVV10 is usually too narrow, so it needn't be nearer the real one than the gap without."], "structure": {"cell": {"a": 4.335, "c": 21.322}, "sites": [["Ca", "3a", 0, 0, 0], ["Mg", "3b", 0, 0, 0.5], ["Te", "6c", 0, 0, 0.2436]], "relaxed_in": "r²SCAN+rVV10", "starting_structure": "a calculated one from the Alexandria database"}, "values": {"conductivity_W_per_m_K": 3.6, "conductivity_by_axis_W_per_m_K": {"a": 3.4, "b": 3.4, "c": 4.2}, "isotopically_pure_conductivity_W_per_m_K": 3.7, "conductivity_in_100_nm_grains_W_per_m_K": 2.5, "conductivity_by_axis_within_one_100_nm_grain_W_per_m_K": {"a": 2.5, "b": 2.5, "c": 2.7}, "frequency_below_which_heat_is_carried_in_100_nm_grains_cm-1": {"50%": 62, "90%": 108}, "percent_of_heat_by_the_lowest_three_branches_in_100_nm_grains": 68, "lattice_thermal_diffusivity_mm2_per_s": 2.6, "isochoric_heat_capacity_MJ_per_m3_K": 1.38, "heat_carriers": {"median_free_path_nm": 24, "median_speed_km_per_s": 2.0, "median_lifetime_ps": 12, "percent_of_heat_capacity_that_carries_half_the_heat": 2.5}, "frequency_below_which_heat_is_carried_cm-1": {"50%": 52, "90%": 102}, "percent_of_heat_by_frequency_cm-1": {"0 to 20": 11, "20 to 40": 23, "40 to 60": 27, "60 to 80": 17, "80 to 100": 11, "100 to 120": 6, "120 to 140": 0, "140 to 160": 1, "over 160": 5}, "percent_of_heat_by_branch": {"1": 33, "2": 21, "3": 22, "4": 5, "5": 9, "6": 5, "7 to 12": 5}, "modes_that_carry_the_most_heat": [{"branch": 3, "at": "q = (0, 0, 1/3)", "equivalent_wavevectors": 2, "frequency_cm-1": 22, "speed_km_per_s": 4.2, "lifetime_ps": 170, "percent_of_heat": 4.1}, {"branch": 2, "at": "q = (1/19, 0, 1/3)", "equivalent_wavevectors": 6, "frequency_cm-1": 17, "speed_km_per_s": 2.3, "lifetime_ps": 160, "percent_of_heat": 2.5}, {"branch": 1, "at": "q = (1/19, 1/19, 2/3)", "equivalent_wavevectors": 12, "frequency_cm-1": 30, "speed_km_per_s": 2.1, "lifetime_ps": 130, "percent_of_heat": 2.4}, {"branch": 1, "at": "q = (1/19, 1/19, 0)", "equivalent_wavevectors": 6, "frequency_cm-1": 19, "speed_km_per_s": 2.3, "lifetime_ps": 170, "percent_of_heat": 2.2}, {"branch": 3, "at": "q = (1/19, 0, 0)", "equivalent_wavevectors": 6, "frequency_cm-1": 20, "speed_km_per_s": 4.2, "lifetime_ps": 35, "percent_of_heat": 1.9}, {"branch": 1, "at": "q = (0, 1/19, 1/3)", "equivalent_wavevectors": 6, "frequency_cm-1": 16, "speed_km_per_s": 2.3, "lifetime_ps": 96, "percent_of_heat": 1.6}, {"branch": 1, "at": "q = (2/19, 0, 1/3)", "equivalent_wavevectors": 6, "frequency_cm-1": 24, "speed_km_per_s": 2.1, "lifetime_ps": 140, "percent_of_heat": 1.4}, {"branch": 3, "at": "q = (0, 1/19, 1/3)", "equivalent_wavevectors": 6, "frequency_cm-1": 30, "speed_km_per_s": 4.1, "lifetime_ps": 26, "percent_of_heat": 1.4}], "heat_capacity_weighted_anharmonic_linewidth_percent_of_frequency": 3.9, "cubic_forces_at_classical_thermal_displacements_percent_of_harmonic": 23, "four_phonon_percent_of_heat_carrying_phonons_scattering": 12, "tunnelling_percent_of_conductivity": 4}, "ground_state": {"method": "r²SCAN+rVV10", "program": "dft", "energy_above_hull_meV_per_atom": 34, "magnetic_order": "none"}, "notes_on_the_results": {"notes": ["The conductivity would be 14% higher without four-phonon scattering, and unchanged in the relaxation-time approximation.", "Our own correction for the longest sound waves, which phono3py's mesh samples poorly, gives 7% of the conductivity.", "The grains' walls are taken to scatter every phonon. The conductivity in grains includes 0.14 W/(m K) of tunnelling, which was calculated again with the walls' scattering added to the modes' widths. The values by axis within one grain include tunnelling.", "Tunnelling isn't calculated again for the mean values without four-phonon scattering and with one isotope of each element, but is held at 0.14 W/(m K).", "By the fitted force constants, the lowest optical mode at Γ is 83 cm⁻¹, moving the atoms mostly perpendicular to c, with 100% of its kinetic energy on Te; and the lowest mode of the waves that double the cell, at q = (0, 0, 3/2), is 51 cm⁻¹, moving the atoms mostly perpendicular to c, with 84% of its kinetic energy on Te and 16% on Ca. A mode can be low because its atoms are heavy, so these shares needn't show which atom is held most loosely.", "A separate calculation of its harmonic spectrum, by frozen waves, found no imaginary mode at its own wavevectors."]}, "run_times": {"this_property": ["Drawing of randomly displaced supercells: 1 s on 4 vCPUs (AMD EPYC).", "r²SCAN+rVV10 single point, 76 runs: from 6 s (28 atoms, 8 k-points) to 38 s (32 atoms, 18 k-points) on 16 vCPUs (Intel Xeon), summing to 18 min.", "r²SCAN+rVV10 single point, 36 runs: from 6 s (16 atoms, 2×2×2 k-mesh) to 2.1 min (20 atoms, 16 k-points) on 4 vCPUs (Intel Xeon), summing to 23 min.", "r²SCAN DFPT permittivity and Born charges with their ground state (4 atoms, 108 k-points, 256-point k-mesh for the density and further k-points of its own for the field's response): 75 s on 4 vCPUs (Intel Xeon).", "phono3py and FourPhonon, phonon Boltzmann transport with three-phonon scattering and randomly sampled four-phonon processes, after a fit of force constants to given forces (4 atoms, 3,249 three-phonon q-points): 2.5 min on 16 vCPUs (AMD EPYC).", "Together these used 7.0 vCPU-hours."]}}